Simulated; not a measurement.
{"formula": "C8H8OS2", "space_group": "P2_1", "property": "spin–orbit splittings at the band edges", "method": {"name": "r²SCAN with spin–orbit coupling", "program": "dft", "known_error": "In our tests on 11 semiconductors with no atom heavier than tellurium, r²SCAN's split-off energies were typically 5% under the measured ones (in Carrier and Wei, arXiv:cond-mat/0403409), while its gaps are usually too narrow, and its spin splittings have had only one test against measurement (Sakano et al., arXiv:1205.3005)."}, "notes": ["The bands, and so the gap, were made self-consistent with spin–orbit coupling, with no atom moved.", "Coordinates of k are in the reciprocal axes of the conventional cell.", "The remaining notes are on the crystal's structure and ground state.", "In a crystal of molecules, the gap in r²SCAN+rVV10 was typically 35 to 45% narrower than by G₀W₀ in our tests."], "values": {"r²SCAN_gap_without_the_coupling_eV": 3.7, "r²SCAN_gap_with_the_coupling_eV": 3.7, "valence_top_at": "zone-boundary point k = (0.5, 0.5, −0.5)", "conduction_bottom_at": "zone-boundary point k = (0.5, 0, 0)", "valence_spin_splitting_meV": 0, "conduction_spin_splitting_meV": 0, "conduction_spin_splitting_coefficient_α_eV_Å": "under 0.05"}, "structure": {"cell": {"a": 7.531, "b": 4.576, "c": 11.511, "beta": 103.52}, "sites": [["C", "2a", -0.0024, 0, 0.218], ["C", "2a", 0.0454, 0.0874, 0.337], ["C", "2a", 0.0866, 0.1202, 0.1361], ["C", "2a", 0.1799, 0.2975, 0.3738], ["C", "2a", 0.2224, 0.33, 0.1726], ["C", "2a", 0.2677, 0.4221, 0.2919], ["C", "2a", 0.326, 0.4568, 0.0895], ["C", "2a", 0.4165, 0.6388, 0.3294], ["H", "2a", 0.023, 0.4916, 0.5992], ["H", "2a", 0.0522, 0.0503, 0.0433], ["H", "2a", 0.1071, 0.3349, 0.81], ["H", "2a", 0.2168, 0.3706, 0.4659], ["H", "2a", 0.2876, 0.3608, 0.0004], ["H", "2a", 0.3098, 0.6938, 0.0815], ["H", "2a", 0.4049, 0.8333, 0.2731], ["H", "2a", 0.4341, 0.7061, 0.4224], ["O", "2a", 0.3538, 0.6957, 0.6069], ["S", "2a", 0.3613, 0.9737, 0.6744], ["S", "2a", 0.4267, 0.884, 0.8625]], "relaxed_in": "r²SCAN+rVV10", "starting_structure": "a measured one from the Crystallography Open Database"}, "ground_state": {"method": "r²SCAN+rVV10", "program": "dft", "energy_above_hull_meV_per_atom": 175, "magnetic_order": "none"}, "notes_on_the_results": {"notes": ["Without the coupling, neither edge is a threefold level that lies clear of the other bands, so no split-off energy is given.", "Spins at the valence edge: the band's two branches lie within 1 meV of each other. At the zone-boundary point k = (0.5, 0.5, −0.5) the level is fourfold, or nearly, so no one linear coefficient describes it.", "Spins at the conduction edge: the band's two branches lie within 1 meV of each other. Near the zone-boundary point k = (0.5, 0, 0) they have no splitting that is linear in k, or one with a coefficient under 0.05 eV Å. The fit gives about 0.014, which is too small to be resolved here.", "The remaining notes are on the crystal's structure and ground state.", "Its volume ends 6% smaller than in the measured structure from which it began. The calculation leaves out thermal and zero-point expansion."]}, "run_times": {"this_property": ["r²SCAN single point (38 atoms, 24 k-points): 19 s on 4 vCPUs (Intel Xeon).", "r²SCAN single point (38 atoms, 100 k-points): 31 s on 16 vCPUs (Intel Xeon).", "r²SCAN single point with band energies, 2 runs (38 atoms, 24 k-points): 23 s (bands at 70 k-points) and 31 s (bands at 41 k-points) on 16 vCPUs.", "r²SCAN+SOC single point with band energies (38 atoms, 24 k-points, with a search for the band edges over many further k-points): 1.9 min on 16 vCPUs (Intel Xeon).", "Together these used 55 vCPU-minutes."]}}